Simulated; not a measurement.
{"title": "Later ligand exchange, on hydroxylated monoclinic HfO₂(001), with 7.6 bridging OH per nm²: first Sn(NMe₂)₄ binds at O–H and loses NMe₂ as HNMe₂; and in this step the grafted group loses NMe₂ as HNMe₂ to another O–H", "sort": "later ligand exchange", "process": "Steps of this sort occur in a precursor's half-cycle of atomic layer deposition. These molecules and this surface are one of many combinations that were calculated for comparison, and need not be a working process.", "equation": "O–H* + O–Sn(NMe₂)₃* → (O)₂Sn(NMe₂)₂* + HNMe₂", "notation": "A star marks what is bound to the surface. The atoms before a grafted atom count the surface's hydrogens that its ligands have taken, and it may be bonded to more. NMe₂ is dimethylamido.", "surface": "hydroxylated monoclinic HfO₂(001), with 7.6 bridging OH per nm², carrying the product of O–H* + Sn(NMe₂)₄ → O–Sn(NMe₂)₃* + HNMe₂. Its Sn atom is bonded to two O and one OH of the face's own", "molecules": ["Sn(NMe₂)₄, tetrakis(dimethylamido)tin (TDMASn)", "HNMe₂, dimethylamine"], "series": [{"series": "on several surfaces: first Sn(NMe₂)₄ binds at X–H and loses NMe₂ as HNMe₂; and in this step the grafted group loses NMe₂ as HNMe₂ to another X–H", "what_changes": "the surface", "here": "hydroxylated monoclinic HfO₂(001), with 7.6 bridging OH per nm²"}, {"series": "on hydroxylated monoclinic HfO₂(001), with 7.6 bridging OH per nm²: first M(NMe₂)₄ binds at O–H and loses NMe₂ as HNMe₂; and in this step the grafted group loses NMe₂ as HNMe₂ to another O–H", "what_changes": "the central atom M", "here": "Sn"}, {"series": "on hydroxylated monoclinic HfO₂(001), with 7.6 bridging OH per nm²: Sn(NMe₂)₄ loses one NMe₂ after another, the first as it arrives from the gas", "what_changes": "the number of ligands already lost", "here": 1}], "method": {"slab": "The slab was cut from the bulk crystal, with 4 trilayers, of which the lowest is held. Water was split on it, at places that were sought with the learned potential PET-MAD and ranked in r²SCAN+rVV10. Its back has the same ending, which is held too. The cell has r²SCAN+rVV10's own lattice constants. For this record DFT relaxed all but the 36 held atoms of the slab's 147 (Hf₃₂SnC₆H₃₃N₃O₇₂), in a periodic cell of 10.18 by 10.37 Å at 90° (1.06 nm²) that is 27.5 Å high. Any DFT that went into making the slab beforehand, as for its lattice constants, was done in our DFT code, another plane-wave PAW code.", "dft": "Plane-wave PAW DFT in VASP 6.6.1, with a cutoff of 500 eV, the Γ point alone, Gaussian smearing of 0.01 eV and a dipole correction. Each gas is one molecule in a box, at the same cutoff. The PAW datasets are VASP's C_GW_new, H_GW, Hf_sv_GW, N_GW_new, O_GW_new and Sn_d, whose projectors are applied in real space on slabs. Structures were converged on r²SCAN+rVV10's own forces, to 0.03 eV/Å unless a doubt says otherwise, by our optimiser, in which a learned potential only chooses the next point. Each energy is then a single point from a fresh start, with its total moment held at a whole number. Where a closed shell on a slab had orbitals that polarise easily, or a narrow gap, a start with opposed moments was tried too, and a triplet if that won, if the gap was narrow or, in r²SCAN+rVV10, if one atom had filled and empty levels close together. A molecule with a small gap was tried at other total moments. Other methods began from r²SCAN+rVV10's moments, and on a slab kept an open shell's total. The lowest state is given, and that search can miss a lower one. The values in HSE06-D3(BJ), rev-vdW-DF2 and RPBE are such single points on r²SCAN+rVV10's structures, and not those methods' own minima or saddles. RPBE has no dispersion term, so can put a state that dispersion binds, as it does a large adsorbed molecule, far too high. Short launches in RPBE start each run, seed its spins, and print the charges of r²SCAN+rVV10's orbitals, which they then hold still. Their energies and forces, of which VASP can warn, aren't used.", "search": "Paths were searched with the potential PET-MAD (PET-MAD-S 1.6, learned from r²SCAN without spin), with D3(BJ) added. From 36 choices of reacting atoms it relaxed 205 poses with the bonds half made, tried to climb from 33 of them to saddles, and drove the bonds from 20 other starts, and found 34 paths, repeats included. The choices were of these sorts: at an OH bonded to two Hf and one Sn, with that group's own hydrogen; at an OH bonded to two Hf, with that group's own hydrogen; at an OH bonded to two Hf, with the proton of a neighbour, an OH bonded to two Hf; at an OH bonded to two Hf and one Sn, with the proton of a neighbour, an OH bonded to two Hf; at an O atom bonded to three Hf, with the proton of a neighbour, an OH bonded to two Hf; with the proton of an OH bonded to two Hf, the Sn keeping the bonds that it has. A second learned potential made 174 further searches for saddles. The path that is given began as the second potential's proposal. 5 of the lowest paths were then tried in DFT. The record gives one that runs downhill from the gas if there is one, and otherwise the lowest, preferring those without side reactions. Each saddle has a negative curvature in DFT, and was followed down on both sides. A lower path, or another reaction altogether, may exist.", "zero_point_terms": "They are harmonic, from the vibrations of 18 atoms at and around the reacting bonds, with all the others held. Each is for r²SCAN+rVV10's own states, and needn't suit a method whose value is between others. DFT's are from central differences of 0.03 Å, which soften the turning of an X–H, so that a free H₂'s or HF's reads up to about 200i cm⁻¹. "}, "known_errors": ["This sort of step missed our check against measurements. Against 4 measured apparent activation energies, of silanes with silica's OH and of water with Al–CH₃, with zero-point terms added, r²SCAN+rVV10 was off by 0.27 eV on average (31% of their mean size), and too low in 2. On the same structures the error was 0.26 eV (30%) in HSE06-D3(BJ), 0.28 eV (33%) in rev-vdW-DF2, 0.48 eV (56%) in RPBE. Of 5 differences over 0.3 eV between those cases, r²SCAN+rVV10 had the right sign in 3, and was off by 0.45 eV (55%) on average. One reference was measured in supercritical CO₂, and one is our slope through two measured rates. No barrier of a metal precursor, or on a nitride, was checked. As a rough test of energies, one molecule's ligand exchanges in r²SCAN+rVV10 released this share of a whole cycle's measured heat, which includes the film's condensation: 72% for Al₂O₃. These checks, and any counts of repeated searches, are from calculations in our DFT code, another code. On our DFT code's structures for 81 cases, VASP's barriers and energies differed from that code's by a mean 0.016 eV in r²SCAN+rVV10 (1.4% of their mean size), by 0.009 eV or less in HSE06-D3(BJ) and RPBE (under 1%), and by 0.031 eV in rev-vdW-DF2 (3%). In the 38 quickest of 64 cases that were repeated whole, r²SCAN+rVV10's values differed by a median 0.013 eV (1%). But three of those searches ended with another path or site, and had values up to fourfold, or 1.5 eV, apart.", "In 97 random steps of this kind, searched with one potential, a second search with twice the tries found a path more than 0.1 eV lower, or one with no barrier, in 16, where barriers averaged 0.9 eV. Three slower ones hadn't ended, and neither search can find a mechanism that wasn't among its routes.", "In our DFT code, a finer k-mesh moved barriers and reaction energies by under 0.01 eV on average (under 1%), and by 0.17 eV at most.", "Energies are electronic ones, extrapolated to no smearing, with no zero-point, thermal or entropy terms and no spin–orbit coupling. They hold for this slab and coverage, and the slab's size wasn't varied for this case."], "reacting_bonds": {"site_and_mechanism": "at an OH bonded to two Hf and one Sn, with that group's own hydrogen", "bonds_to_form": ["H116–N140"], "bonds_to_break": ["O113–H116"], "bonds_free_to_break_or_stay": ["Sn120–N140"]}, "outcome": "One saddle was found on the path. The path's largest rise is from the path's end to the products apart.", "values": [{"quantity": "barrier", "definition": "The energy of the saddle less that of the surface before the step. The path itself starts 0.08 eV above the latter, and no barrier between those two was calculated.", "eV": {"r²SCAN+rVV10": 0.41, "HSE06-D3(BJ)": 0.41, "rev-vdW-DF2": 0.37, "RPBE": 0.32}, "agreement": "The slab's 3 methods with dispersion span 0.04 eV, or 10% of r²SCAN+rVV10's value.", "zero_point_term_to_add_eV": {"r²SCAN+rVV10": -0.08}}, {"quantity": "reverse barrier", "definition": "The energy of the saddle less that of the path's end.", "eV": {"r²SCAN+rVV10": 1.12, "HSE06-D3(BJ)": 1.12, "rev-vdW-DF2": 1.06, "RPBE": 1.02}, "agreement": "The slab's 3 methods with dispersion span 0.06 eV, or 5% of r²SCAN+rVV10's value.", "zero_point_term_to_add_eV": {"r²SCAN+rVV10": -0.17}}, {"quantity": "largest rise", "definition": "Each method's own largest rise from one state to a later one, between the reactants and the products, among the states that it calculated. In r²SCAN+rVV10 it's from the path's end to the products apart.", "eV": {"r²SCAN+rVV10": 1.23, "HSE06-D3(BJ)": 1.12, "rev-vdW-DF2": 1.08, "RPBE": 0.32}, "agreement": "The slab's 3 methods with dispersion span 0.15 eV, or 12% of r²SCAN+rVV10's value.", "zero_point_term_to_add_eV": {"r²SCAN+rVV10": -0.09}}, {"quantity": "reaction energy", "definition": "The energy of the products apart less that of the surface before the step. It's negative where the step releases energy. The surface after was relaxed from this path's end, and may not be in its lowest form.", "eV": {"r²SCAN+rVV10": 0.53, "HSE06-D3(BJ)": 0.41, "rev-vdW-DF2": 0.39, "RPBE": -0.77}, "agreement": "The slab's 3 methods with dispersion agree on the sign, and span 0.14 eV, or 26% of r²SCAN+rVV10's value. RPBE, without dispersion, has the opposite sign to r²SCAN+rVV10.", "zero_point_term_to_add_eV": {"r²SCAN+rVV10": 0.0}}, {"quantity": "reaction energy before anything leaves", "definition": "The energy of the path's end less that of the surface before the step.", "eV": {"r²SCAN+rVV10": -0.7, "HSE06-D3(BJ)": -0.71, "rev-vdW-DF2": -0.69, "RPBE": -0.7}, "agreement": "The slab's 3 methods with dispersion agree on the sign, and span 0.02 eV, or 3% of r²SCAN+rVV10's value. RPBE, without dispersion, has the same sign as r²SCAN+rVV10.", "zero_point_term_to_add_eV": {"r²SCAN+rVV10": 0.09}}, {"quantity": "desorption energy of what leaves", "definition": "The energy of the products apart less that of the path's end. It includes the surface's relaxation afterwards, and no barrier to it was searched for.", "eV": {"r²SCAN+rVV10": 1.23, "HSE06-D3(BJ)": 1.12, "rev-vdW-DF2": 1.08, "RPBE": -0.07}, "agreement": "The slab's 3 methods with dispersion agree on the sign, and span 0.15 eV, or 12% of r²SCAN+rVV10's value. RPBE, without dispersion, has the opposite sign to r²SCAN+rVV10.", "zero_point_term_to_add_eV": {"r²SCAN+rVV10": -0.09}}], "rate_constants": {"about": "log₁₀ of rates in s⁻¹ over one saddle at one site, by harmonic transition-state theory. Each takes its method's energies, and r²SCAN+rVV10's quantum vibrations of the atoms that the zero-point terms cover, with those under 50 cm⁻¹ raised to that. The spread is that of the methods with dispersion. It isn't the whole error, since tunnelling, other paths, anharmonic motion and the other atoms' entropy are left out. None is given where a barrier is too low for the theory, or from a molecule that the method binds by under 3kT. They haven't been checked against measurements, and aren't rates of growth or etching.", "tables": [{"of": "From the surface before the step over the saddle. The products lie above this saddle, so the whole step can be far slower.", "rates": [{"celsius": 100, "log10_per_second": {"r²SCAN+rVV10": 8.0, "HSE06-D3(BJ)": 8.1, "rev-vdW-DF2": 8.7, "RPBE": 9.3}, "spread_in_decades": 0.7}, {"celsius": 200, "log10_per_second": {"r²SCAN+rVV10": 9.0, "HSE06-D3(BJ)": 9.1, "rev-vdW-DF2": 9.5, "RPBE": 10.0}, "spread_in_decades": 0.5}, {"celsius": 300, "log10_per_second": {"r²SCAN+rVV10": 9.6, "HSE06-D3(BJ)": 9.7, "rev-vdW-DF2": 10.1, "RPBE": 10.5}, "spread_in_decades": 0.5}, {"celsius": 400, "log10_per_second": {"r²SCAN+rVV10": 10.1, "HSE06-D3(BJ)": 10.1, "rev-vdW-DF2": 10.4, "RPBE": 10.8}, "spread_in_decades": 0.3}]}, {"of": "Backwards from the path's end over the saddle. The molecule can desorb instead, so this doesn't rank gases by how readily they react.", "rates": [{"celsius": 100, "log10_per_second": {"r²SCAN+rVV10": -0.4, "HSE06-D3(BJ)": -0.5, "rev-vdW-DF2": 0.3, "RPBE": null}, "spread_in_decades": 0.8}, {"celsius": 200, "log10_per_second": {"r²SCAN+rVV10": 2.3, "HSE06-D3(BJ)": 2.3, "rev-vdW-DF2": 3.0, "RPBE": null}, "spread_in_decades": 0.7}, {"celsius": 300, "log10_per_second": {"r²SCAN+rVV10": 4.2, "HSE06-D3(BJ)": 4.1, "rev-vdW-DF2": 4.7, "RPBE": null}, "spread_in_decades": 0.6}, {"celsius": 400, "log10_per_second": {"r²SCAN+rVV10": 5.4, "HSE06-D3(BJ)": 5.4, "rev-vdW-DF2": 5.9, "RPBE": null}, "spread_in_decades": 0.5}]}]}, "notes": ["A separate search over sites and conformers found no product of this equation alone that lies more than 0.05 eV below this path's.", "HSE06-D3(BJ)'s exact exchange is on VASP's coarser grid (PRECFOCK = Fast). "], "states": {"about": "All of these are r²SCAN+rVV10's, unless a key names another method. An atom's number is its place in the cell, and a bonded neighbour is any atom within about 1.3 times the sum of the covalent radii, which at a saddle can be a mere contact. Energies count from the surface before the step, with any arriving gas far away. An imaginary wavenumber is from DFT's curvature along a direction that the optimiser's model gave, so its size is roughly a lower limit. A slab's gap and edges are those of the whole thin slab at its k-points, surface states and underside included, so they aren't the material's own. Where a molecule has no bound empty level, its LUMO is a state of its box. The dipole is the whole cell's, and is positive where its positive end is on top. Bader's charges are from VASP's smooth valence density, in basins that critic2 found, and in tests lay up to 0.23 e from those of our DFT code (about 6% of Si's, and 10% of H's). ", "in_order": [{"state": "the surface before the step", "is": "a minimum", "energy_eV": 0.0, "lengths_Å": {"H116–N140": 3.11, "O113–H116": 0.97, "Sn120–N140": 2.07}, "bonded_neighbours_Å": {"O113": "H116 0.97, Hf98 2.18, Hf94 2.33, Sn120 2.21", "H116": "O113 0.97", "Sn120": "N140 2.07, N122 2.07, N131 2.14, O102 2.12, O113 2.21, O107 2.29", "N140": "C139 1.44, C141 1.45, Sn120 2.07"}, "bader_charges_e": {"O113": -1.35, "H116": 0.67, "Sn120": 2.31, "N140": -1.3}, "gap_eV": {"r²SCAN+rVV10": 2.61, "HSE06-D3(BJ)": 3.62}, "band_edges_from_the_vacuum_eV": {"r²SCAN+rVV10": {"highest_filled": -4.72, "lowest_empty": -2.11}, "HSE06-D3(BJ)": {"highest_filled": -5.36, "lowest_empty": -1.74}}, "dipole_e_Å": 0.12}, {"state": "the path's start", "is": "a minimum", "energy_eV": 0.08, "lengths_Å": {"H116–N140": 2.95, "O113–H116": 0.97, "Sn120–N140": 2.06}}, {"state": "the saddle", "is": "a saddle", "energy_eV": 0.41, "lengths_Å": {"H116–N140": 1.5, "O113–H116": 1.1, "Sn120–N140": 2.17}, "angles_deg": {"O113–H116–N140": 143, "Sn120–N140–H116": 72}, "imaginary_wavenumber_per_cm": 547, "bonded_neighbours_Å": {"O113": "H116 1.10, Hf98 2.12, Hf94 2.32, Sn120 2.23", "H116": "O113 1.10", "Sn120": "N122 2.07, N131 2.12, N140 2.17, O107 2.10, O102 2.15, O113 2.23", "N140": "C139 1.45, C141 1.46, Sn120 2.17"}, "bader_charges_e": {"O113": -1.35, "H116": 0.61, "Sn120": 2.32, "N140": -1.25}, "gap_eV": {"r²SCAN+rVV10": 2.89, "HSE06-D3(BJ)": 3.94}, "dipole_e_Å": 0.37}, {"state": "the path's end", "is": "a minimum", "energy_eV": -0.7, "lengths_Å": {"H116–N140": 1.03, "O113–H116": 2.36, "Sn120–N140": 2.41}, "bonded_neighbours_Å": {"O113": "Sn120 2.05, Hf98 2.06, Hf94 2.17", "H116": "N140 1.03", "Sn120": "O113 2.05, O102 2.10, O107 2.13, N122 2.08, N131 2.14, N140 2.41", "N140": "H116 1.03, C139 1.47, C141 1.47, Sn120 2.41"}, "bader_charges_e": {"O113": -1.29, "H116": 0.49, "Sn120": 2.33, "N140": -1.2}, "gap_eV": {"r²SCAN+rVV10": 3.28, "HSE06-D3(BJ)": 4.33}, "dipole_e_Å": 0.62}, {"state": "the surface after the step", "is": "a minimum", "bonded_neighbours_Å": {"O113": "Hf98 2.05, Hf94 2.15, Sn120 2.05", "Sn120": "N122 2.02, N131 2.12, O102 2.05, O113 2.05, O107 2.06"}, "bader_charges_e": {"O113": -1.29, "Sn120": 2.3}, "gap_eV": {"r²SCAN+rVV10": 3.37, "HSE06-D3(BJ)": 4.42}, "band_edges_from_the_vacuum_eV": {"r²SCAN+rVV10": {"highest_filled": -5.11, "lowest_empty": -1.74}, "HSE06-D3(BJ)": {"highest_filled": -5.77, "lowest_empty": -1.35}}, "dipole_e_Å": 0.35}, {"state": "the leaving gas", "is": "a molecule of C₂H₇N", "lengths_Å": {"H116–N140": 1.01}, "bonded_neighbours_Å": {"H116": "N140 1.01", "N140": "H116 1.01, C141 1.45, C139 1.45"}, "bader_charges_e": {"H116": 0.39, "N140": -1.14}, "homo_lumo_gap_eV": {"r²SCAN+rVV10": 5.13, "HSE06-D3(BJ)": 5.61}}]}, "structures": {"about": "Positions in Å of the reacting groups and the atoms that hold them, with the vacuum along +z. The slab is periodic in its plane, so two bonded atoms may be printed a cell apart. The minima and saddles are r²SCAN+rVV10's.", "the path's start": "Hf94 1.63 7.94 15.50; Hf98 3.78 10.59 15.71; O102 0.50 9.41 16.36; O107 2.31 11.54 16.72; O113 3.02 9.09 17.06; H116 3.50 8.37 17.47; Sn120 1.41 10.11 18.16; N122 2.53 11.14 19.55; N131 -0.50 11.09 18.28; C139 0.19 7.31 18.88; N140 1.12 8.36 19.21; C141 2.24 7.86 19.98; H142 -0.35 7.55 17.96; H143 -0.56 7.12 19.67; H144 0.71 6.36 18.69; H145 3.00 8.64 20.12; H146 2.73 7.00 19.49; H147 1.94 7.53 20.99", "the saddle": "Hf94 1.64 7.97 15.50; Hf98 3.78 10.54 15.73; O102 0.48 9.42 16.41; O107 2.33 11.60 16.71; O113 2.99 9.07 17.03; H116 2.68 8.42 17.87; Sn120 1.47 10.29 18.11; N122 2.53 11.34 19.53; N131 -0.48 11.10 18.32; C139 0.66 7.32 18.99; N140 1.71 8.33 19.02; C141 2.49 8.22 20.24; H142 0.06 7.43 18.08; H143 -0.01 7.40 19.86; H144 1.10 6.32 18.98; H145 3.31 8.94 20.24; H146 2.93 7.21 20.30; H147 1.89 8.37 21.15", "the path's end": "Hf94 1.68 7.97 15.49; Hf98 3.75 10.54 15.72; O102 0.39 9.36 16.38; O107 2.32 11.64 16.76; O113 2.88 9.10 16.91; H116 2.00 7.59 18.50; Sn120 1.48 10.13 18.00; N122 2.75 10.59 19.58; N131 -0.41 11.06 18.33; C139 0.07 7.10 18.73; N140 1.22 7.97 19.04; C141 1.55 7.90 20.47; H142 -0.21 7.23 17.69; H143 -0.78 7.35 19.37; H144 0.33 6.05 18.90; H145 2.44 8.50 20.65; H146 1.71 6.86 20.78; H147 0.72 8.31 21.05"}, "run_times": ["search for the lowest product with the learned potential PET-MAD and D3(BJ), 2 runs (147 to 157 atoms): 646 to 1,475 s each on 16 vCPUs (AMD EPYC).", "first guesses at the step's saddles with the learned potential PET-MAD and D3(BJ), 2 runs (147 to 157 atoms): 720 to 1,324 s each on 16 vCPUs (AMD EPYC, Intel Xeon).", "relaxations with a learned potential, and not DFT, 2 runs (137 to 147 atoms): 26 to 70 s each on one shared H100.", "checks of the proposed structures with the learned potential PET-MAD and D3(BJ), 3 runs (147 to 157 atoms): 120 to 202 s each on 8 vCPUs (AMD EPYC, Intel Xeon).", "r²SCAN+rVV10 relaxation in VASP, with the learned potential PET-MAD choosing the steps, 11 runs (120 to 147 atoms): 458 to 1,536 s each on 32 vCPUs (AMD EPYC, Intel Xeon).", "r²SCAN+rVV10 single point in VASP, after a rough start in RPBE, 14 runs (120 to 147 atoms): 263 to 751 s each on 32 vCPUs (AMD EPYC, Intel Xeon).", "r²SCAN+rVV10 relaxation of a molecule in VASP, with the learned potential PET-MAD choosing the steps, 5 runs (10 to 37 atoms): 144 to 3,261 s each on 8 vCPUs (AMD EPYC).", "r²SCAN+rVV10 single point of a molecule in VASP, after a rough start in RPBE, 3 runs (10 to 37 atoms): 150 to 3,541 s each on 8 vCPUs (AMD EPYC).", "search for the step's paths with the learned potential PET-MAD and D3(BJ) (147 atoms): 6,157 s on 16 vCPUs (AMD EPYC).", "searches for saddles and their ends with a learned potential, and not DFT, 3 runs (147 atoms): 33 to 392 s each on one shared H100.", "turning groups about their bonds, with no energies: 3 s on 4 vCPUs (Intel Xeon).", "r²SCAN+rVV10 search for saddles and their ends in VASP, with the learned potential PET-MAD choosing the steps (147 atoms): 8,358 s on 32 vCPUs (Intel Xeon).", "rev-vdW-DF2 single point of a molecule in VASP, after a rough start in RPBE (10 atoms): 66 s on 8 vCPUs (AMD EPYC).", "RPBE single point of a molecule in VASP, after a rough start in RPBE (10 atoms): 33 s on 8 vCPUs (AMD EPYC).", "HSE06-D3(BJ) single point of a molecule in VASP, after a rough start in RPBE (10 atoms): 47 s on 8 vCPUs (AMD EPYC).", "rev-vdW-DF2 single point in VASP, after a rough start in RPBE, 4 runs (137 to 147 atoms): 299 to 677 s each on 16 vCPUs (AMD EPYC, Intel Xeon).", "RPBE single point in VASP, after a rough start in RPBE, 4 runs (137 to 147 atoms): 208 to 648 s each on 16 vCPUs (AMD EPYC, Intel Xeon).", "HSE06-D3(BJ) single point in VASP, after a rough start in RPBE, 4 runs (137 to 147 atoms): 808 to 1,727 s each on 32 vCPUs (AMD EPYC, Intel Xeon).", "r²SCAN+rVV10 force constants by finite differences in VASP, 4 runs (137 to 147 atoms): 4,769 to 12,137 s each on 32 vCPUs (AMD EPYC, Intel Xeon).", "r²SCAN+rVV10 force constants by finite differences in VASP (10 atoms): 1,930 s on 8 vCPUs (AMD EPYC)."]}